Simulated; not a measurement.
{"formula": "Ti2PdAu6", "space_group": "C2/m", "property": "Bader charges", "method": {"name": "r²SCAN, with Bader's analysis of the density", "program": "our DFT code", "known_error": "In our tests on over 100 crystals, our DFT code's and VASP's mean charges of an element differed by 0.01 e in the median, and by about 0.3 e at most, in perchlorates, where our DFT code's match a calculation with all the electrons."}, "notes": ["Sites are numbered by element in the order of the structure's list, and are given only where an element's atoms differ by 0.05 e or more.", "A Bader charge is not an oxidation state: in a salt it's usually smaller, and in an alloy it also counts how the atoms share the space.", "Our own script averages the atoms' charges, and gives any maximum of the density on a bond between two like atoms of a non-metal or metalloid to those atoms.", "Electrons between the atoms, as in an electride, count as an atom's unless the density has a maximum there.", "The values leave out spin–orbit coupling.", "The remaining notes are on the crystal's structure and ground state.", "r²SCAN can give a metal moments that are too large, or that the real one lacks, and can choose the wrong order."], "structure": {"cell": {"a": 12.5, "b": 3.993, "c": 6.423, "beta": 109.75}, "sites": [["Ti", "4i", 0.4432, 0, 0.6679], ["Pd", "2a", 0, 0, 0], ["Au", "4i", 0.1051, 0, 0.6644], ["Au", "4i", 0.2187, 0, 0.3346], ["Au", "4i", 0.3418, 0, 0.0036]], "relaxed_in": "r²SCAN", "starting_structure": "a calculated one from the Alexandria database"}, "values": {"mean_charges_e": {"Ti": 1.52, "Pd": -0.31, "Au": -0.45}, "charges_of_unlike_sites_e": {"Au1": -0.58, "Au2": -0.44, "Au3": -0.34}, "mean_basin_volumes_Å3": {"Ti": 10.2, "Pd": 16.5, "Au": 19.0}}, "ground_state": {"method": "r²SCAN", "program": "our DFT code", "energy_above_hull_meV_per_atom": 52, "magnetic_order": "antiferromagnetic"}, "run_times": {"this_property": ["Our DFT code, r²SCAN single point with Bader charges (18 atoms, 320 k-points, spin-polarised): 78 s on 16 vCPUs (AMD EPYC)."]}}